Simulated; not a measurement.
{"formula": "MgZnS2", "space_group": "P-4m2", "property": "point defect", "of": {"defect": "Mg on Zn's site"}, "method": {"name": "r²SCAN supercell at one k-point, searched from several starting structures in PBEsol, corrected for its size, and set against HSE06's band edges", "program": "VASP 6.6.1, with our DFT code for the band edges and the permittivity, and pydefect 0.10.1 for the correction", "known_error": "This sort of defect wasn't checked systematically, but donors' levels deeper than 0.1 eV were 0.4 eV from measured ones on average, and anion vacancies' 0.6 eV; formation energies were 0.5 eV off for Schottky and Frenkel pairs, nearly all in halides, and a like calculation of neutral oxygen vacancies was 0.8 eV off."}, "notes": ["Charges from +2 to −2 were calculated, in a supercell of 48 atoms whose images lie 10.3 Å apart. There, at one mean-value k-point, away from Γ, VASP relaxed 16 defect structures with PBEsol, and then, with r²SCAN, the best at each charge that the defect held. A relaxation stops, often at its first step in the second functional, once it is predicted to gain under 4 meV more in the first or 8 meV in the second, and that gain is counted. One that runs out of steps may have up to 50 meV left. The size correction (after Kumagai and Oba) uses a static permittivity of 7.2 to 7.5 by axis.", "An electron that might trap itself beside it wasn't sought. Only the nearest neighbours are listed, so longer bonds may be left out. HSE06 often makes so wide a gap too narrow, by a few tenths of an eV or, in the widest, by over 2 eV, so levels may lie further from one edge or both than is given, and one just inside the true gap may be missed. The edges' error also passes into the formation energies of charged states, and of those with a shallow or localised carrier.", "The remaining notes are on the crystal's structure and ground state.", "The gap in r²SCAN is typically 20 to 30% too narrow, by our tests."], "caution": "Some of these results are doubtful; see the notes after them.", "structure": {"cell": {"a": 3.901, "c": 5.545}, "sites": [["Mg", "1a", 0, 0, 0], ["Zn", "1c", 0.5, 0.5, 0.5], ["S", "2g", 0, 0.5, 0.2626]], "relaxed_in": "r²SCAN", "starting_structure": "a calculated one from the Materials Project"}, "values": {"host_band_gap_eV": 3.81, "stable_charges": [0], "transition_levels": [], "formation_energy_with_fermi_level_at_valence_band_top_eV": {"+2": 0.99, "0": 0.0}, "formation_energy_with_fermi_level_in_mid_gap_eV": 0.0, "growth_for_these_energies": {"favours_the_defect": "most", "chemical_potentials_from_elements_at_0_K_eV": {"Mg": -1.39, "Zn": 0.0}, "in_equilibrium_with": ["the phases into which the crystal would decompose, in its place", "solid MgS from the Materials Project", "solid ZnS from the Materials Project"]}}, "ground_state": {"method": "r²SCAN", "program": "our DFT code", "energy_above_hull_meV_per_atom": 31, "magnetic_order": "none"}, "notes_on_the_results": {"notes": ["Aligned by the mean electrostatic potential, HSE06's valence-band top lies 0.46 eV below r²SCAN's, and its conduction-band bottom 0.13 eV above r²SCAN's, whose gap is 3.22 eV with the supercell's settings. Unless it is said below, a deep level stays put while those edges move, so its depth changes by that edge's shift.", "The defect is neutral at every Fermi level, with no level in the gap. No positive state was found to be stable in the gap (though the crossing (+2/0) lies only 0.49 eV inside the valence band).", "At a charge of 0, it has 4 S at 2.43 Å, where Zn had 4 S at 2.35 Å.", "These energies put the crystal 31 meV per atom above its competing phases of other formulas, so it is taken as level with them, which narrows the chemical potentials' range or fixes them."]}, "run_times": {"this_property": ["Our DFT code, r²SCAN single point (4 atoms, 96 k-points): 4 s on 4 vCPUs (AMD EPYC).", "Our DFT code, HSE06 single point (4 atoms, 64 k-points): 4 s on 16 vCPUs (AMD EPYC).", "Our DFT code, r²SCAN single point with band energies (4 atoms, 216 k-points, bands at 4 k-points): 5 s on 4 vCPUs (Intel Xeon 6975P-C).", "Our DFT code, r²SCAN DFPT Γ-point phonons, permittivity and Born charges with their ground state (4 atoms, 96 k-points, further k-points of its own for the field's response): 24 s on 4 vCPUs (Intel Xeon 6975P-C).", "pydefect, finite-size charge corrections, 17 runs: 2 to 3 s each on 4 vCPUs, summing to 42 s.", "Its runs, timed or not, include those on the perfect crystal, and any on an element, but not those behind its hull of competing phases."]}}